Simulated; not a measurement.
{"fragment": "BC", "formula": "BC", "face": "RuAl(100)", "about": "Part of a survey of atoms and small clusters of C, B, Si and P, some with N or O, which a precursor or co-reactant might leave in the thermal atomic layer deposition of RuAl on itself. The slab was cut from the crystal at rev-vdW-DF2's lattice (a = 2.993 Å), and is 8.8 Å thick, with its lowest 57% of atoms held and Al outermost. In rev-vdW-DF2 it had the lowest surface energy of 8 endings of 5 low-index faces that aren't polar, each in its smallest cell, at chemical potentials midway between those of the film's equilibria with its two neighbouring solids. In rev-vdW-DF2's tests of this slab with Cl, CO and an adatom, a finer k-mesh than the energies' moved an energy of adsorption by up to 0.02 eV (0.9%), a wider cell (where the site was the same) by 0.02 eV (0.9%), and more held layers by 0.02 eV (1.2%), where the percentages are of those energies' mean size.", "method": "Plane-wave PAW DFT. rev-vdW-DF2 made the structures and vibrations, from starts that learned potentials proposed, and r²SCAN+rVV10, optB88-vdW and RPBE are single points on those structures. optB88-vdW is close kin to rev-vdW-DF2, so their agreement shows little, and RPBE has no dispersion, so it binds large fragments too weakly. A star marks what is adsorbed. Each fragment is alone in its cell on a clean face, where a film that grows is crowded and rough. Energies are electronic, with no zero-point energy unless they say so. The slab is Al48Ru36, with its lowest 48 atoms held, in a cell of 1.07 nm² by 22.5 Å, with a dipole correction. Its k-mesh is 2×2 shifted for structures and 3×3 for energies, which are extrapolated from a Gaussian smearing of 0.2 eV. Each energy had a search for lower electronic states. rev-vdW-DF2's also tested for a magnet, and the other methods have spin only where it found one. Free molecules and solids were relaxed in rev-vdW-DF2 too, in cells and meshes of their own, and each method has one cutoff for them and the slab. Atoms count as bonded within 1.22 times the sum of their covalent radii plus 0.1 Å, and hollows of different stacking aren't told apart. Wavenumbers are with the slab held still, so by the reduced mass the stretch of a bond to one of its atoms is too low, by up to about half where that atom is much the lighter.", "search": "The learned potential PET-MAD relaxed 40 starts, which were made by docking it at random sites. It then tried 16 changes to the lowest. Another learned potential relaxed 48 more starts. DFT relaxed 3 of the proposed structures.", "known_errors": ["Against 9 binding energies of H, O and small molecules on Ru, Rh and Ir, derived from measurements, the mean absolute error was 0.33 eV (29% of the mean size) in rev-vdW-DF2, 0.49 (43%) in r²SCAN+rVV10, 0.33 (29%) in optB88-vdW and 0.29 (25%) in RPBE. In rev-vdW-DF2, all of them were too strong. RPBE's error is mostly that of NH₃ and two alkanes, which it binds too weakly or not at all. In rev-vdW-DF2, 7 differences between them of over 0.2 eV (0.61 on average) were 25% off, and 100% had the right sign. So rev-vdW-DF2 missed our pass mark (0.2 eV and 25%, with differences under 50% off and 85% right in sign). Trends between faces are barely tested. No measured case had a halogen, a precursor or a large ligand, or was on Mo or a compound.", "No measured case had B, Si, P, a bare cluster or a C–C scission, and the error in an energy of formation grows with each atom.", "A random 75 early fragments were searched again, about three times as hard and from another seed. In rev-vdW-DF2 that found a state over 0.1 eV lower (3% of a mean formation energy) in 6 of them, by at most 0.8 eV. The larger ones among them had had about 50 to 65 starts on PET-MAD, where later ones have 112."], "formation_energy_eV": {"reaction": "BH3(g) + CH4(g) → BC* + 3.5 H2(g)", "rev-vdW-DF2": 1.78, "r²SCAN+rVV10": 2.07, "optB88-vdW": 1.78, "RPBE": 2.2, "range": "0.42 eV, 21% of their mean size (0.29 eV without RPBE)", "signs": "agree"}, "in_rev-vdW-DF2": {"bonded": "B to 3 Al; C to 3 Al", "bonds_to_the_slab_Å": {"B1–Al(s)": [2.03, 2.49, 2.49], "C2–Al(s)": [1.91, 2.35, 2.39]}, "own_bonds_Å": {"B1–C2": 1.4}, "bader_charge_e": -2.27, "bader_charges_e": {"B1": 0.14, "C2": -2.41}, "work_function_eV": {"clean": 3.36, "with_it": 3.9}, "largest_move_of_a_slab_atom_Å": 0.2, "wavenumbers_cm-1": "170 266 289 368 552 1469", "poses_and_their_eV_above_it_on_the_structures_mesh": [["B to 3 Al; C to 3 Al", 0.0], ["B to 4 Al and 1 Ru; C to 2 Al and 2 Ru", 0.17]], "structure_Å": "B1 0.00 0.00 1.39; C2 -0.29 1.36 1.18; Al(s) -2.11 0.32 0.12; Al(s) 0.32 -1.54 0.11; Al(s) 1.83 1.11 0.11; Al(s) -0.58 2.89 0.08"}, "run_times": ["a search for a fragment's poses with the learned potential PET-MAD (86 atoms): 129 s on 16 vCPUs (Intel Xeon).", "relaxations with a learned potential, and not DFT (86 atoms): 8 s on one shared H100.", "rev-vdW-DF2 relaxation of a slab, 4 runs (84 to 86 atoms): 28 to 151 s each on 16 vCPUs (AMD EPYC, Intel Xeon).", "rev-vdW-DF2 single point on a slab, with a search for lower electronic states, 3 runs (84 to 86 atoms): 15 to 194 s each on 16 vCPUs (AMD EPYC).", "r²SCAN+rVV10 single point on a slab, with a search for lower electronic states, 2 runs (84 to 86 atoms): 110 to 132 s each on 16 vCPUs (AMD EPYC).", "optB88-vdW single point on a slab, with a search for lower electronic states, 2 runs (84 to 86 atoms): 25 to 48 s each on 16 vCPUs (AMD EPYC, Intel Xeon).", "RPBE single point on a slab, with a search for lower electronic states, 2 runs (84 to 86 atoms): 26 to 27 s each on 16 vCPUs (AMD EPYC).", "rev-vdW-DF2 force constants of an adsorbate by finite differences in the DFT code (86 atoms): 383 s on 16 vCPUs (Intel Xeon)."]}